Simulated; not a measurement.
{"formula": "CuAl2AsSe2", "space_group": "I-4m2", "property": "Seebeck coefficient against doping and temperature", "of": {"carriers": "electrons"}, "method": {"name": "Boltzmann equation at a constant relaxation time, on HSE06's bands with spin–orbit coupling, as our own script fitted them to its levels and r²SCAN's", "program": "The DFT code and BoltzTraP2 26.3.1", "known_error": "In our only tests with gaps over 1 eV in r²SCAN, on three oxides and TiCoSb, whose gaps reach 2.2 eV, it fell short of all 14 measured coefficients, typically by a third. Our checks add no k-points between the lines that a note describes, so a value can occasionally be off by several times what they show, above all where many bands cross near an edge, as in a supercell."}, "notes": ["Each mass is that of one parabolic band with as many electrons and the same conductivity or Seebeck coefficient.", "The values without an axis are for grains of all orientations side by side.", "While one sign of carrier conducts, the coefficient depends on how the relaxation time changes with energy, and not on its length. The second set of values has scattering in proportion to the density of states, which in doped crystals missed measurements by more, nearly always falling short, and sometimes had the wrong sign.", "Doping only moves the Fermi level in the static crystal's bands, which is crude at 10²¹ per cm³. Phonon drag and polarons are left out, and whether the crystal can be so doped or so heated isn't calculated.", "The remaining notes are on the crystal's structure and ground state.", "r²SCAN puts Cu's and Ag's filled d levels too high, so such a compound's gap is typically 0.6 to 1.1 eV too narrow, and can close."], "caution": "Some of these results are doubtful; see the notes after them.", "values": {"net_doping_per_cm3": [1e+18, 1e+19, 1e+20, 1e+21], "seebeck_coefficient_microvolt_per_K": {"300 K": [-303, -131, -53, null], "600 K": [-410, -224, -107, null], "900 K": [-495, -305, -162, null]}, "seebeck_coefficient_with_scattering_by_density_of_states_microvolt_per_K": {"300 K": [-248, -82, 7, null], "600 K": [-335, -148, -15, null], "900 K": [-394, -202, -46, null]}, "seebeck_coefficient_by_axis_microvolt_per_K": {"a": {"300 K": [-306, -135, -59, null], "600 K": [-418, -233, -114, null], "900 K": [-504, -314, -167, null]}, "c": {"300 K": [-291, -116, -4, null], "600 K": [-375, -185, -51, null], "900 K": [-441, -249, -112, null]}}, "conductivity_over_relaxation_time_1e18_per_ohm_m_s": {"300 K": [0.12, 1.1, 7.9, null], "600 K": [0.1, 0.98, 7.5, null], "900 K": [0.087, 0.84, 6.9, null]}, "conductivity_over_relaxation_time_by_axis_1e18_per_ohm_m_s": {"a": {"300 K": [0.14, 1.3, 11, null], "600 K": [0.13, 1.2, 10, null], "900 K": [0.11, 1.1, 9.3, null]}, "c": {"300 K": [0.078, 0.68, 2.4, null], "600 K": [0.057, 0.51, 2.3, null], "900 K": [0.039, 0.36, 2.0, null]}}, "undoped_seebeck_coefficient_microvolt_per_K": {"900 K": -526}, "undoped_seebeck_coefficient_with_scattering_by_density_of_states_microvolt_per_K": {"900 K": -960}, "undoped_seebeck_coefficient_by_axis_microvolt_per_K": {"a": {"900 K": -565}, "c": {"900 K": -328}}, "undoped_conductivity_over_relaxation_time_1e18_per_ohm_m_s": {"900 K": 8.4e-05}, "undoped_conductivity_over_relaxation_time_by_axis_1e18_per_ohm_m_s": {"a": {"900 K": 0.00011}, "c": {"900 K": 4.2e-05}}, "undoped_carriers_of_each_sign_per_cm3": {"900 K": 740000000000000.0}, "fermi_level_above_the_conduction_band_bottom_eV": {"300 K": [-0.02, 0.06, 0.25, null], "600 K": [-0.11, 0.02, 0.23, null], "900 K": [-0.23, -0.04, 0.19, null]}, "conductivity_mass_in_electron_masses": {"300 K": [0.24, 0.25, 0.36, null], "600 K": [0.27, 0.29, 0.38, null], "900 K": [0.32, 0.34, 0.41, null]}, "seebeck_mass_in_electron_masses": {"300 K": [0.22, 0.23, 0.39, null], "600 K": [0.26, 0.27, 0.42, null], "900 K": [0.34, 0.35, 0.49, null]}, "highest_power_factor_over_relaxation_time_1e10_W_per_m_K2_s": {"300 K": 4.0, "600 K": 15, "900 K": 35}, "doping_at_that_power_factor_per_cm3": {"300 K": 5e+20, "600 K": 7e+20, "900 K": 8e+20}, "seebeck_coefficient_at_that_power_factor_microvolt_per_K": {"300 K": -38, "600 K": -66, "900 K": -97}, "with_a_coefficient_of_at_least_100_microvolt_per_K": {"highest_power_factor_over_relaxation_time_1e10_W_per_m_K2_s": {"300 K": 1.9, "600 K": 9.4, "900 K": 34}, "doping_at_that_power_factor_per_cm3": {"300 K": 1e+19, "600 K": 1e+20, "900 K": 7e+20}, "seebeck_coefficient_at_that_power_factor_microvolt_per_K": {"300 K": -126, "600 K": -101, "900 K": -100}}, "gap_of_these_bands_eV": 1.77}, "structure": {"cell": {"a": 3.954, "c": 16.907}, "sites": [["Cu", "2a", 0, 0, 0], ["Al", "4e", 0, 0, 0.3344], ["As", "2c", 0, 0.5, 0.25], ["Se", "4f", 0, 0.5, 0.5819]], "relaxed_in": "r²SCAN", "starting_structure": "a calculated one, made by putting other elements into a structure from the Materials Project or the Crystallography Open Database and relaxing it with the learned potential PET-OMat"}, "ground_state": {"method": "r²SCAN", "program": "dft", "energy_above_hull_meV_per_atom": 13, "magnetic_order": "none"}, "notes_on_the_results": {"notes": ["The bands are r²SCAN's, corrected by a fit to HSE06's own levels at 42 k-points. Near the edges the fit misses a point that is left out of it by about 6 meV, on average.", "The bands have a gap of 1.77 eV, against a gap of 1.12 eV in r²SCAN with spin–orbit coupling.", "Within 0.3 eV of their bottom, the conduction bands have minima at Γ (one valley).", "The sums count the calculated bands' states within 1.2 eV of the band edges, with BoltzTraP2's limit on the Fermi function's argument (fd._FD_XMAX) set to 60. For the second set, our script finds the mean squared velocity at each energy in bins of 0.005 meV, on up to eight randomly shifted k-meshes.", "BoltzTraP2 interpolated the bands from 465 k-points that symmetry leaves distinct, and misses further points near the edges by about 2 meV. The crystal's lattice planes lie up to 8.5 Å apart, so each k-point near a band edge was put on a line of 16 across the zone, at right angles to those planes. As a check, the sums were repeated with lines of half as many, and with a Fourier series that is smoother from one line to the next, each time with other random shifts. That changes the given tables of Seebeck coefficients and conductivities by 1% or less, with a coefficient's size taken as at least 86 μV/K and at most 500.", "The undoped values hang on the gap, and the coefficient above all on the assumption that electrons and holes have the same relaxation time. At 900 K they hold only for a perfect crystal, since a real one's defects can outnumber so few carriers. At 300 and 600 K so few carriers cross the gap that they aren't given.", "A null Seebeck coefficient at one doping is where the Fermi level would lie over 0.5 eV beyond the gap, which wasn't calculated.", "The highest power factor is sought among the dopings of 10¹⁷ to 10²¹ per cm³ that give the coefficient the carriers' own sign, and leave the Fermi level within 0.5 eV of the gap. At 600 and 900 K it is still rising at one of those limits. At 300, 600 and 900 K its coefficient is under 100 μV/K in size, so the carriers' own conduction of heat would leave a poor thermoelectric."]}, "run_times": {"this_property": ["r²SCAN+SOC single point with band energies, 5 runs (6 atoms, 64 k-points): from 11 s (bands at 47 k-points) to 53 s (bands at 144 k-points) on 16 vCPUs, summing to 2.5 min.", "r²SCAN+SOC single point with band energies (6 atoms, 64 k-points, bands at 12 k-points): 21 s on 4 vCPUs (AMD EPYC).", "Gaussian-process model of a hybrid's correction to the bands, 3 runs: 1 s each on 4 vCPUs (Intel Xeon), summing to 3 s.", "HSE06+SOC single point with band energies, 2 runs (6 atoms, 75 k-points, light settings): 1.9 min (bands at 12 k-points) and 2.5 min (bands at 18 k-points) on 16 vCPUs (AMD EPYC).", "BoltzTraP2, band interpolation and Boltzmann transport, 3 runs (6 atoms, 10 bands): from 13 s (329 irreducible k-points) to 17 s (465 irreducible k-points) on 4 vCPUs (AMD EPYC), summing to 44 s.", "BoltzTraP2, band interpolation and search for valleys (6 atoms, 10 bands, 183 irreducible k-points): 4 s on 4 vCPUs (AMD EPYC).", "Together these used 1.9 vCPU-hours."]}}